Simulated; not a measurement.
{"formula": "DyWB4", "space_group": "Pbam", "property": "Bader charges", "method": {"name": "r²SCAN, with Bader's analysis of the density", "program": "our DFT code", "known_error": "In our tests on ten compounds of lanthanides with 4f in the core, our DFT code's charge on the lanthanide was 0.03 to 0.08 e higher than VASP's, and no other element's differed by more."}, "notes": ["Sites are numbered by element in the order of the structure's list, and are given only where an element's atoms differ by 0.05 e or more.", "A Bader charge is not an oxidation state: in a salt it's usually smaller, and in an alloy it also counts how the atoms share the space.", "Our own script averages the atoms' charges, and gives any maximum of the density on a bond between two like atoms of a non-metal or metalloid to those atoms.", "The values leave out spin–orbit coupling.", "The remaining notes are on the crystal's structure and ground state.", "Dy is calculated as trivalent, with its 4f electrons held in the core, so their moment and levels are left out. Its PAW file is pslibrary's, regenerated with an added f projector that was set by agreement with VASP.", "In an intermetallic compound, boride, carbide or silicide of a transition metal, the gap in r²SCAN can be too wide as well as too narrow.", "The ground state's values with spin–orbit coupling are our DFT code's without it, plus the changes that VASP finds in r²SCAN, since our DFT code can't add it with our PAW files that hold 4f electrons in the core."], "values": {"mean_charges_e": {"Dy": 1.67, "W": 0.8, "B": -0.62}, "charges_of_unlike_sites_e": {"B1": -0.59, "B2": -0.67, "B3": -0.57, "B4": -0.64}, "mean_basin_volumes_Å3": {"Dy": 13.7, "W": 13.7, "B": 9.0}}, "structure": {"cell": {"a": 6.021, "b": 11.636, "c": 3.617}, "sites": [["Dy", "4g", 0.1273, 0.1494, 0], ["W", "4g", 0.1299, 0.416, 0], ["B", "4h", 0.0239, 0.6931, 0.5], ["B", "4h", 0.1137, 0.5473, 0.5], ["B", "4h", 0.1339, 0.9681, 0.5], ["B", "4h", 0.2136, 0.8138, 0.5]], "relaxed_in": "r²SCAN", "starting_structure": "a calculated one from the Materials Project"}, "ground_state": {"method": "r²SCAN", "program": "our DFT code", "energy_above_hull_meV_per_atom": 0, "magnetic_order_without_4f_moments": "none"}, "run_times": {"this_property": ["Our DFT code, r²SCAN single point with Bader charges (24 atoms, 162 k-points): 29 s on 16 vCPUs (AMD EPYC)."]}}